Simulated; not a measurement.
{"formula": "Cd7ZnTe8", "space_group": "F-43m", "property": "lattice thermal conductivity", "of": {"temperature_K": 600}, "method": {"name": "the phonons' Boltzmann equation with three-phonon, four-phonon and isotope scattering, and wave-like tunnelling between branches, on forces from r²SCAN+rVV10", "program": "The DFT code, phono3py 4.13 and FourPhonon 1.3, with our own scripts for the force constants", "known_error": "In our tests near 300 K, some in PBEsol, crystals that were too anharmonic for this method or had imaginary modes came out at 0.3 to 4 times the measured value."}, "notes": ["The conductivity is the ordered model's. Scattering by disorder is left out, so the disordered alloy's may be several times lower, above all where it mixes unlike masses.", "Wavevectors q are in the reciprocal axes of the conventional cell.", "The values leave out spin–orbit coupling.", "The remaining notes are on the crystal's structure and ground state.", "Without spin–orbit coupling, a narrow gap in r²SCAN+rVV10 of a compound of Sb, Te, Hg or Tl can be too wide as well as too narrow.", "With spin–orbit coupling a gap in r²SCAN+rVV10 is usually too narrow, so it needn't be nearer the real one than the gap without."], "caution": "Some of these results are doubtful; see the notes after them.", "structure": {"cell": {"a": 12.924}, "sites": [["Cd", "4a", 0, 0, 0], ["Cd", "24g", 0.0015, 0.25, 0.25], ["Zn", "4b", 0.5, 0.5, 0.5], ["Te", "16e", 0.3804, 0.3804, 0.3804], ["Te", "16e", 0.8749, 0.8749, 0.8749]], "relaxed_in": "r²SCAN+rVV10", "starting_structure": "an ordered model of a disordered alloy, made by putting other elements into a structure from the Materials Project or the Crystallography Open Database and relaxing it with the learned potential PET-OMat"}, "values": {"conductivity_W_per_m_K": null}, "ground_state": {"method": "r²SCAN+rVV10", "program": "dft", "energy_above_hull_meV_per_atom": 7, "magnetic_order": "none"}, "notes_on_the_results": {"notes": ["The conductivity isn't settled, since in displacements as large as thermal motion's at 600 K the cubic forces are 34.0% of the harmonic ones, and we trust force constants of the lattice at rest only up to 30%. Its phonons' widths are on average 6.3% of their frequencies. The fitted force constants give no imaginary phonon.", "The mesh of phonons is too coarse for it. The solution itself came to 1.67 W/(m K), as a mean over directions. That and the figures below may be far off, and count as no values. In our tests, crystals that were too anharmonic mostly came out at 0.4 to 0.9 times their measured conductivities, but CuI at 4 times. The force constants were fitted to the forces in 54 randomly displaced supercells, with Born charges found by perturbation theory with r²SCAN.", "The heat capacity is 1.22 MJ/(m³ K). In displacements as large as classical thermal motion's, the cubic forces are 34% of the harmonic ones. The strongest bonds set that figure, which says little of a loosely held atom. Over all the modes, most of which carry little heat, the phonons' widths are on average 6.3% of their frequencies, and would be 3.3% without four-phonon scattering. Four-phonon collisions make 45% of the scattering of those that carry the heat.", "Half of the heat is carried by phonons below 23 cm⁻¹, and nine tenths below 57, in a spectrum that reaches 173. Half is carried by free paths of over 59 nm, in modes that hold 0.62% of the heat capacity. Half is carried by phonons that are faster than 1.6 km/s, and half by those that live longer than 40 ps. These medians follow whichever modes still carry the heat, so more scattering can raise them.", "By frequency, in steps of 10 cm⁻¹ from zero, the shares of the heat are 10, 24, 36, 12, 6, 3, 2, 1 and 2%, with 4% above 90. By branch, counted from the lowest at each wavevector, the first 6 carry 23, 23, 24, 2, 0 and 1%, and the other 42 together 27%.", "These are the 8 modes with the largest shares of the heat on this mesh of 343 wavevectors, each with its number of equivalent wavevectors, its frequency, speed and lifetime, and their joint share: branch 3 at q = (1/7, 1/7, 1/7), ×8, 23 cm⁻¹, 3.5 km/s, 55 ps, 14.7%; branch 3 at q = (2/7, 0, 0), ×6, 23 cm⁻¹, 3.0 km/s, 56 ps, 8.1%; branch 2 at q = (1/7, 1/7, 1/7), ×8, 9 cm⁻¹, 1.3 km/s, 130 ps, 5.0%; branch 1 at q = (1/7, 1/7, 1/7), ×8, 9 cm⁻¹, 1.3 km/s, 130 ps, 5.0%; branch 2 at q = (3/7, 1/7, 1/7), ×24, 19 cm⁻¹, 1.5 km/s, 43 ps, 4.8%; branch 9 at q = (2/7, 2/7, 0), ×12, 34 cm⁻¹, 3.0 km/s, 17 ps, 4.0%; branch 1 at q = (3/7, 1/7, 1/7), ×24, 19 cm⁻¹, 1.4 km/s, 43 ps, 3.9%; branch 1 at q = (2/7, 0, 0), ×6, 12 cm⁻¹, 1.6 km/s, 92 ps, 3.8%. The modes nearest Γ also stand for the longer waves that the mesh misses, so their shares, and those of the lowest frequencies, depend on the mesh. The four-phonon rates are sampled at random, so the lifetime and share of a mode that is scattered mostly that way can be far off.", "It would be 95% higher without four-phonon scattering, 1% higher with one isotope of each element, and the same by relaxation times, which treat every collision as resisting the flow. The rise without four-phonon scattering is more than those collisions' share suggests, partly since it rests on modes with little other scattering, which are sampled coarsely. Tunnelling between modes gives 13% of it, or 0.22 W/(m K), which is left out of the shares of the heat above. Tunnelling isn't calculated again for any figure in grains, with one isotope or without four-phonon scattering. Our own correction for the longest sound waves, which phono3py's mesh samples poorly, gives 16% of the conductivity. In grains of 100 nm, whose walls scatter every phonon, it is 1.08 W/(m K), or 65% as much.", "At 600 K its phonons are strongly damped. Heat then also shifts their frequencies, which is left out, and can change the value by a third or more. This cell is nearly made up of copies of a smaller one, whose branches it folds together, so tunnelling's share isn't settled. In our test, on structures that a learned potential relaxed and with its forces, practically pure MgO, Si and AlN in cells of 16 to 64 atoms got 11 to 25% less conductivity than in their own cells, and up to 22% of it counted as tunnelling, against under 1%.", "A separate calculation of its harmonic spectrum, by frozen waves, found no imaginary mode at its own wavevectors.", "The remaining notes are on the crystal's structure and ground state.", "The ground state's band edges weren't searched for again with spin–orbit coupling, so its gap with that may be too wide."]}, "run_times": {"this_property": ["Drawing of randomly displaced supercells: 2 s on 4 vCPUs (AMD EPYC).", "r²SCAN+rVV10 single point, 58 runs: from 11 s (48 atoms, 4 k-points) to 88 s (80 atoms, 9 k-points) on 16 vCPUs, summing to 24 min.", "r²SCAN DFPT permittivity and Born charges with their ground state (16 atoms, 4×4×4 k-mesh, 4×4×4 k-mesh for the density and further k-points of its own for the field's response): 60 s on 16 vCPUs (AMD EPYC).", "phono3py and FourPhonon, phonon Boltzmann transport with three-phonon scattering and randomly sampled four-phonon processes, after a fit of force constants to given forces (16 atoms, 343 three-phonon q-points): 41 s on 16 vCPUs (AMD EPYC).", "Together these used 7.0 vCPU-hours."]}}